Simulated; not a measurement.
{"material": "amorphous SiO₂/largely crystalline HfO₂ with an oxide layer of 75% Po and 25% In", "family": "dipole layers between amorphous silica and largely crystalline hafnia", "design": {"dopant": "Po", "codopant": "In", "share": 25}, "added_cations_1e14_per_cm2": {"In": 1.81, "Po": 5.44}, "method": "Learned potentials made this structure. NEP89 quenched the two films, and PET-MAD relaxed them, and then, with every mass set to 25 u, melted the middle of the stack at 5000 K, held it at 3200 K for 4.5 ps, cooled it to 1400 K in 9 ps and then to 100 K, and relaxed it. r²SCAN at 500 eV (PAW, Γ point, dipole correction) then relaxed it for up to 12 steps, towards 0.12 eV/Å. Atoms tagged 0 stayed where the potentials put them, and those tagged 2 moved as one body. The undoped stacks' and crystalline oxides' values were calculated beforehand in the DFT code, with the same PAW files. A threshold shift is the vacuum step of a blank, which is the same stack with a layer of HfO₂, less this stack's.", "check_against_measurements": "This method missed its check: for six elements, differences between mean shifts were 0.32 V off, where 0.25 was allowed and predicting no change gives 0.44. That supports a large change's direction, and not its size. The other quantities are unchecked. No measured shift was compared for In. No measured shift was compared for Po.", "limits": "There is no silicon channel, gate metal or fixed charge, and the layer was put at the interface by hand. The potentials have no explicit long-range electrostatics. PET-MAD's energies favour large dipoles more than r²SCAN's do, so it probably exaggerates differences between layers. The slab's free faces can set its gap. The melt's height is fixed by an assumed volume for each oxide, which the added thickness mostly repeats.", "note": "This is one small glass. Its step scatters from glass to glass by 0.6 to 1.2 V, depending on the layer, so only the mean of many is a prediction. A state's shares are as the DFT code divides it among the atoms, and another division would give other shares.", "zero_of_the_shifts": "The blank only adds HfO₂ to HfO₂, which should shift nothing, yet its vacuum step lies 0.26 ± 0.05 V from that of the stack with no layer, for an unknown cause. So the zero of these shifts is unsure by about that much, and those from the blank were mostly more negative than the measured ones.", "threshold_shift_of_all_cells_V": {"mean": -0.716, "standard_error": 0.068, "cells": 125, "mean_from_the_stack_with_no_layer": -0.455}, "r2SCAN": {"vacuum_step_hafnia_less_silica_eV": -1.024, "slab_gap_eV": 3.18, "highest_filled_state_shares": {"O": 0.93, "Si": 0.01, "Hf": 0.04, "Po": 0.02, "In": 0.0}, "lowest_empty_state_shares": {"O": 0.49, "Si": 0.01, "Hf": 0.07, "Po": 0.3, "In": 0.13}, "threshold_shift_V": -0.476, "largest_force_left_eV_per_angstrom": 0.343, "dopants": {"In": {"effective_coordination_number": 4.7, "oxygen_bond_angstrom": 2.125, "share_of_its_oxygens_on_Si": 0.0, "share_of_its_oxygens_on_Hf": 0.7}, "Po": {"effective_coordination_number": 3.74, "oxygen_bond_angstrom": 2.076, "share_of_its_oxygens_on_Si": 0.43, "share_of_its_oxygens_on_Hf": 0.43}}, "Si_O_Si_bridges": 41, "oxygens_on_one_Si": 14, "O_O_bonds": 0}, "structure_from_the_learned_potentials": {"cell_angstrom": [10.5, 10.5, 29.0], "elements": "O Si O O O O Si O O O Si O O O Si O O Si O Si O Si O O O Si O Si Si O Si Si O O O O Si O O O O O Si O O O O O Si Si Si Si O O O O O O O O Si O O Si Si Si O O Si O Si O O Hf O Hf Hf Hf Hf O Hf O Hf Hf O O Hf O Hf O Hf O Hf O O Hf O O O Hf O Hf O O O O O O O O O O Hf O O O O O O O O O O O Hf Hf Hf O Hf O O Hf O O O O Hf O Hf O Hf O O O O Po Po O O O Po O O Po O O In O O O O O O Po Po In O", "tags": "01010000100110100100010101110100001000111101111011010101101111101001001111221122122112121211222211111221222112212122211112221221111212111222212111111111111111111111111", "positions_angstrom": [[2.121, 7.28, 5.006], [6.526, 8.96, 9.692], [10.264, 1.556, 7.741], [3.092, 2.643, 11.867], [2.691, 8.242, 7.496], [8.355, 8.876, 6.561], [4.831, 10.38, 5.89], [0.05, 10.174, 5.78], [6.975, 0.684, 12.166], [6.27, 8.581, 8.129], [0.687, 0.964, 6.518], [2.972, 6.899, 17.021], [1.542, 2.63, 9.622], [10.127, 7.461, 5.377], [0.83, 7.292, 13.279], [0.096, 8.623, 7.793], [5.405, 4.219, 6.156], [4.657, 5.49, 9.858], [1.073, 3.748, 7.346], [0.381, 2.865, 8.5], [3.674, 9.359, 5.312], [8.79, 3.098, 10.534], [3.021, 3.514, 5.483], [3.834, 0.24, 12.246], [0.8, 4.905, 5.022], [6.378, 0.931, 13.664], [6.296, 9.086, 17.806], [3.657, 1.693, 12.998], [0.868, 6.426, 5.59], [5.835, 5.46, 10.98], [1.425, 3.586, 5.771], [3.498, 0.993, 8.113], [4.831, 1.484, 5.416], [4.603, 10.494, 7.482], [7.564, 10.216, 9.798], [6.742, 6.724, 6.399], [9.913, 8.779, 6.331], [4.023, 2.496, 7.715], [3.431, 0.826, 9.694], [1.336, 4.475, 11.461], [4.35, 0.318, 17.785], [7.274, 2.486, 10.143], [6.857, 8.356, 6.643], [3.591, 4.286, 9.97], [2.087, 7.043, 12.252], [9.615, 3.56, 9.216], [3.81, 6.846, 10.144], [1.055, 6.288, 7.209], [2.453, 7.473, 10.738], [6.401, 6.753, 11.822], [1.317, 7.613, 8.099], [4.222, 0.724, 19.341], [0.813, 2.128, 5.368], [7.039, 7.76, 10.676], [2.126, 0.716, 7.26], [9.244, 1.502, 11.017], [5.163, 7.414, 12.613], [6.137, 9.443, 5.647], [9.5, 9.157, 15.322], [1.299, 7.188, 9.646], [3.769, 10.15, 10.726], [8.901, 4.138, 11.706], [5.171, 2.045, 13.537], [5.452, 5.758, 6.769], [7.69, 1.015, 10.745], [3.242, 7.932, 5.978], [4.287, 6.706, 6.163], [5.154, 9.489, 10.339], [4.372, 2.923, 6.172], [5.309, 5.519, 8.376], [2.388, 3.509, 10.703], [10.374, 2.504, 15.876], [8.095, 2.116, 19.847], [8.293, 2.464, 16.373], [2.516, 3.314, 21.973], [4.266, 4.728, 22.459], [1.102, 7.603, 16.708], [9.322, 0.661, 19.402], [4.266, 9.976, 22.472], [6.02, 5.84, 22.178], [8.018, 5.712, 18.012], [9.515, 3.31, 21.977], [0.766, 4.726, 22.459], [4.086, 5.472, 18.176], [7.698, 4.533, 20.38], [2.516, 0.588, 22.176], [9.559, 3.75, 19.828], [4.265, 8.602, 23.944], [9.705, 7.703, 19.907], [7.762, 3.353, 23.931], [4.198, 8.757, 17.176], [1.699, 4.456, 14.458], [9.517, 2.06, 23.56], [2.515, 8.562, 21.989], [4.262, 3.356, 23.929], [0.767, 9.974, 22.472], [9.809, 8.438, 18.03], [4.568, 7.463, 18.953], [4.236, 9.757, 20.22], [2.464, 3.306, 19.787], [6.166, 5.077, 18.356], [7.768, 4.726, 22.462], [0.765, 6.16, 23.989], [7.62, 7.22, 19.448], [4.266, 0.917, 23.989], [6.013, 3.316, 21.975], [6.013, 8.564, 21.989], [2.191, 9.119, 17.904], [8.843, 3.845, 17.84], [0.766, 0.916, 23.99], [0.769, 3.355, 23.929], [0.351, 0.729, 13.736], [2.516, 7.307, 23.568], [4.528, 4.606, 16.267], [7.771, 6.16, 23.992], [9.516, 0.583, 22.181], [6.018, 0.588, 22.178], [9.619, 5.82, 19.257], [7.69, 4.181, 15.358], [4.314, 3.159, 18.42], [0.866, 4.386, 20.465], [9.517, 5.838, 22.174], [9.514, 8.56, 21.987], [4.266, 6.161, 23.988], [6.27, 3.233, 19.558], [7.764, 9.974, 22.474], [6.016, 2.064, 23.559], [6.579, 2.476, 17.473], [2.182, 8.93, 19.85], [2.368, 2.395, 16.754], [2.763, 1.307, 19.665], [2.517, 2.065, 23.558], [3.298, 9.749, 15.622], [2.515, 5.84, 22.173], [8.776, 0.634, 17.466], [7.649, 6.848, 16.307], [6.211, 8.524, 19.746], [7.766, 0.915, 23.994], [9.518, 7.306, 23.568], [0.766, 8.602, 23.944], [6.018, 7.309, 23.57], [4.12, 4.559, 20.27], [7.761, 8.6, 23.945], [5.466, 1.475, 19.959], [7.437, 6.335, 13.034], [1.355, 0.938, 15.682], [4.606, 2.532, 16.521], [2.232, 4.618, 18.239], [0.477, 9.867, 20.294], [10.287, 6.061, 13.276], [9.354, 9.956, 13.47], [2.592, 9.083, 10.747], [0.012, 8.543, 12.599], [0.187, 4.083, 13.134], [1.415, 7.74, 14.716], [5.809, 9.996, 14.175], [8.138, 9.113, 16.871], [0.193, 2.121, 19.321], [2.728, 1.632, 14.288], [5.064, 7.793, 15.512], [1.167, 7.312, 19.878], [0.113, 5.976, 16.702], [7.915, 9.738, 20.26], [6.533, 5.794, 14.887], [4.152, 8.75, 13.958], [1.201, 4.234, 16.438], [7.541, 1.347, 14.718]]}, "structure_after_r2SCAN": {"cell_angstrom": [10.5, 10.5, 29.0], "elements": "O Si O O O O Si O O O Si O O O Si O O Si O Si O Si O O O Si O Si Si O Si Si O O O O Si O O O O O Si O O O O O Si Si Si Si O O O O O O O O Si O O Si Si Si O O Si O Si O O Hf O Hf Hf Hf Hf O Hf O Hf Hf O O Hf O Hf O Hf O Hf O O Hf O O O Hf O Hf O O O O O O O O O O Hf O O O O O O O O O O O Hf Hf Hf O Hf O O Hf O O O O Hf O Hf O Hf O O O O Po Po O O O Po O O Po O O In O O O O O O Po Po In O", "tags": "01010000100110100100010101110100001000111101111011010101101111101001001111221122122112121211222211111221222112212122211112221221111212111222212111111111111111111111111", "positions_angstrom": [[2.121, 7.28, 5.006], [6.555, 8.954, 9.677], [10.264, 1.556, 7.741], [3.14, 2.732, 11.821], [2.691, 8.242, 7.496], [8.355, 8.876, 6.561], [4.831, 10.38, 5.89], [0.05, 10.174, 5.78], [6.987, 0.714, 12.039], [6.27, 8.581, 8.129], [0.687, 0.964, 6.518], [3.089, 6.923, 16.886], [1.52, 2.628, 9.638], [10.127, 7.461, 5.377], [0.873, 7.406, 13.256], [0.096, 8.623, 7.793], [5.405, 4.219, 6.156], [4.629, 5.513, 9.838], [1.073, 3.748, 7.346], [0.381, 2.865, 8.5], [3.674, 9.359, 5.312], [8.77, 3.132, 10.465], [3.021, 3.514, 5.483], [3.883, 0.315, 12.215], [0.8, 4.905, 5.022], [6.454, 1.008, 13.547], [6.383, 9.145, 17.656], [3.728, 1.782, 12.933], [0.868, 6.426, 5.59], [5.812, 5.428, 10.949], [1.425, 3.586, 5.771], [3.498, 0.993, 8.113], [4.831, 1.484, 5.416], [4.603, 10.494, 7.482], [7.619, 10.194, 9.73], [6.742, 6.724, 6.399], [9.913, 8.779, 6.331], [4.023, 2.496, 7.715], [3.437, 0.843, 9.69], [1.243, 4.472, 11.46], [4.463, 0.378, 17.61], [7.282, 2.487, 10.013], [6.857, 8.356, 6.643], [3.484, 4.382, 9.926], [2.144, 7.066, 12.262], [9.617, 3.606, 9.17], [3.85, 6.907, 10.129], [1.055, 6.288, 7.209], [2.487, 7.504, 10.741], [6.435, 6.715, 11.761], [1.317, 7.613, 8.099], [4.339, 0.747, 19.177], [0.813, 2.128, 5.368], [7.066, 7.732, 10.621], [2.126, 0.716, 7.26], [9.251, 1.534, 10.931], [5.236, 7.43, 12.557], [6.137, 9.443, 5.647], [9.428, 9.348, 15.049], [1.326, 7.221, 9.656], [3.813, 10.183, 10.716], [8.837, 4.137, 11.661], [5.255, 2.132, 13.437], [5.452, 5.758, 6.769], [7.71, 1.03, 10.622], [3.242, 7.932, 5.978], [4.287, 6.706, 6.163], [5.209, 9.531, 10.349], [4.372, 2.923, 6.172], [5.309, 5.519, 8.376], [2.335, 3.56, 10.698], [10.471, 2.498, 15.729], [8.19, 2.135, 19.692], [8.398, 2.483, 16.248], [2.618, 3.306, 21.802], [4.368, 4.72, 22.288], [1.182, 7.544, 16.718], [9.412, 0.69, 19.25], [4.368, 9.967, 22.302], [6.122, 5.832, 22.008], [8.148, 5.736, 17.852], [9.617, 3.302, 21.806], [0.868, 4.717, 22.288], [4.211, 5.491, 18.017], [7.794, 4.56, 20.2], [2.618, 0.58, 22.006], [9.668, 3.772, 19.674], [4.367, 8.593, 23.773], [9.784, 7.749, 19.739], [7.864, 3.344, 23.761], [4.3, 8.801, 17.021], [1.709, 4.489, 14.323], [9.619, 2.051, 23.39], [2.617, 8.554, 21.818], [4.365, 3.348, 23.759], [0.869, 9.966, 22.302], [9.878, 8.433, 17.814], [4.707, 7.469, 18.774], [4.352, 9.767, 20.028], [2.562, 3.312, 19.628], [6.285, 5.08, 18.148], [7.87, 4.718, 22.291], [0.868, 6.152, 23.819], [7.724, 7.247, 19.251], [4.369, 0.909, 23.818], [6.115, 3.308, 21.804], [6.116, 8.555, 21.818], [2.307, 9.19, 17.745], [8.947, 3.853, 17.696], [0.869, 0.908, 23.82], [0.871, 3.346, 23.759], [0.506, 0.847, 13.579], [2.618, 7.299, 23.397], [4.629, 4.59, 16.093], [7.874, 6.152, 23.822], [9.618, 0.575, 22.01], [6.12, 0.58, 22.008], [9.718, 5.848, 19.13], [7.852, 4.238, 15.224], [4.414, 3.169, 18.283], [0.979, 4.402, 20.292], [9.62, 5.83, 22.004], [9.616, 8.551, 21.817], [4.368, 6.153, 23.817], [6.37, 3.257, 19.414], [7.867, 9.965, 22.304], [6.119, 2.056, 23.389], [6.659, 2.478, 17.277], [2.277, 9.0, 19.688], [2.444, 2.375, 16.672], [2.875, 1.304, 19.519], [2.619, 2.056, 23.387], [3.389, 9.814, 15.472], [2.617, 5.832, 22.003], [8.878, 0.651, 17.315], [7.736, 6.893, 16.165], [6.314, 8.536, 19.585], [7.869, 0.906, 23.823], [9.62, 7.298, 23.397], [0.868, 8.593, 23.773], [6.12, 7.301, 23.399], [4.232, 4.584, 20.101], [7.864, 8.592, 23.775], [5.59, 1.483, 19.787], [7.464, 6.268, 12.952], [1.462, 0.951, 15.555], [4.682, 2.519, 16.392], [2.354, 4.64, 18.085], [0.546, 9.874, 20.117], [10.283, 6.212, 13.206], [9.49, 10.135, 13.228], [2.646, 9.11, 10.779], [0.164, 8.679, 12.512], [0.095, 4.247, 13.126], [1.392, 7.837, 14.724], [5.896, 10.081, 14.095], [8.206, 9.145, 16.679], [0.298, 2.137, 19.15], [2.852, 1.72, 14.256], [5.16, 7.834, 15.384], [1.262, 7.379, 19.533], [0.164, 5.931, 16.583], [8.051, 9.719, 20.079], [6.609, 5.786, 14.814], [4.271, 8.806, 13.853], [1.289, 4.214, 16.322], [7.656, 1.443, 14.534]]}, "run_times": ["melt and quench of 2 cells with the learned potential PET-MAD, 64 runs (167 atoms): 2,156 to 4,934 s each on 4 vCPUs (AMD EPYC, Intel Xeon).", "r²SCAN relaxation, 125 runs (167 atoms): 555 to 2,486 s each on 16 vCPUs (AMD EPYC, Intel Xeon).", "HSE06 single point, 4 runs (167 atoms): 668 to 1,699 s each on 16 vCPUs (AMD EPYC, Intel Xeon)."]}